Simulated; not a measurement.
{"formula": "Co", "space_group": "P6_3/mmc", "property": "relaxed structure and ground state", "method": {"name": "r²SCAN0", "program": "dft", "in_general": "The crystal is relaxed with density functional theory in a plane-wave PAW code, using r²SCAN0, a hybrid of r²SCAN with a quarter of exact exchange, with spin. DFT starts from a learned potential's guess (PET-MAD or PET-OMat) where that lies near the starting structure, and from the starting structure too where the guess goes far. A few collinear magnetic orders are tried wherever a moment survives, and the relaxation keeps the starting symmetry unless such an order lowers it. All this is at 0 K, for perfectly ordered crystals, without zero-point energy, spin–orbit coupling, a Hubbard U or long-range dispersion forces. Here r²SCAN relaxes each crystal first and searches its magnetic orders. r²SCAN0 then relaxes it again on a coarser k-mesh, and its energy is corrected to the usual mesh by the change that r²SCAN shows between the two. In HSE06, where we tested it, that leaves an error of about 2 meV per atom in an insulator, and up to 20 in a metal. Where both functionals give a crystal no moments and a gap of over 0.15 eV, and r²SCAN shows that the coarser mesh displaces its structure, that is corrected in the same way.", "caveats": ["In a magnetic alloy or element, r²SCAN0 has several states of the d orbitals, and one of lower symmetry may lie below this one. In our tests in HSE06 one did in four of eight such metals, by 0.04 to 0.21 eV per atom. Opposed spins can themselves lower the symmetry and reach such a state, so the difference between the two orders may be off by as much.", "The hcp Co that was compared keeps the crystal's symmetry. In our tests in HSE06, a state of its d orbitals with lower symmetry lay up to 0.11 eV per atom below that, though still above fcc Co."]}, "notes": ["In a magnetic alloy or element, r²SCAN0 has several states of the d orbitals, and one of lower symmetry may lie below this one. In our tests in HSE06 one did in four of eight such metals, by 0.04 to 0.21 eV per atom. Opposed spins can themselves lower the symmetry and reach such a state, so the difference between the two orders may be off by as much.", "r²SCAN0 began from r²SCAN's result, and ran on a coarser k-mesh. Its energy is corrected to the usual mesh by the change that r²SCAN shows between the two, which in a metal leaves it uncertain by 5 to 20 meV per atom.", "The hcp Co that was compared keeps the crystal's symmetry. In our tests in HSE06, a state of its d orbitals with lower symmetry lay up to 0.11 eV per atom below that, though still above fcc Co."], "caution": "Some of these results are doubtful; see the notes after them.", "values": {"volume_Å3_per_atom": 12.83, "density_g_per_cm3": 7.63, "formation_energy_eV_per_atom": 0.0, "band_gap_eV": 0.0, "magnetic_order": "antiferromagnetic", "net_spin_moment_μB_per_formula_unit": 0.0, "largest_atomic_spin_moment_μB": 2.37}, "structure": {"cell": {"a": 2.673, "c": 4.147}, "sites": [["Co", "2c", "1/3", "2/3", 0.25]], "relaxed_in": "r²SCAN0", "starting_structure": "a measured one from the Crystallography Open Database", "before_relaxation": {"space_group": "P6_3/mmc", "cell": {"a": 2.507, "c": 4.07}, "sites": [["Co", "2c", "1/3", "2/3", 0.25]]}}, "measured": ["Measured at an unlisted temperature: a = 2.507 Å and c = 4.070 Å (Taylor and Floyd, Acta Crystallographica, 1950; COD 9010967). The relaxed volume is 15.8% larger."], "notes_on_the_results": {"notes": ["Relaxed Co: space group P6_3/mmc, 2 atoms in the primitive cell, 12.83 Å³ per atom, 7.63 g/cm³", "Neighbours: Co has 12 Co (6 at 2.58 and 6 at 2.67 Å) [anticuboctahedron].", "Formation energy: 0.000 eV per atom, from hcp Co (space group P6_3/mmc, antiferromagnetic in the lowest state that our search found in r²SCAN0, unlike the real metal).", "Magnetism: antiferromagnetic, with no net moment. Spins are opposed in half of the Co–Co pairs at 2.58 Å and in none at 2.67 Å. The spins form (001) layers 2.1 Å apart, two up and two down. The moments within atomic spheres, whose radii are about 0.4 of each atom's shortest bond and so grow with it, are Co ±2.37 μB. r²SCAN searched the magnetic orders from nine collinear starts, and its best with opposed spins was then relaxed in r²SCAN0, as were parallel spins. In r²SCAN0 it lies 98 meV per Co below them, give or take 20 on these k-meshes. In r²SCAN itself, the best order with opposed spins lies 141 meV per Co above parallel spins.", "This order shifts atoms by up to 0.08 Å, which is averaged out in the structure above.", "r²SCAN had relaxed the crystal to 10.62 Å³ per atom.", "Band gap (r²SCAN0): none, so it is a metal."]}, "run_times": {"this_calculation": ["r²SCAN single point, 14 runs: from 3 s (2 atoms, 486 k-points, spin-polarised) to 10 s (2 atoms, 10,140 k-points, spin-polarised) on 4 vCPUs, summing to 77 s.", "r²SCAN single point, 4 runs (spin-polarised): from 6 s to 18 s (both of those: 8 atoms, 1,100 k-points, light settings) on 16 vCPUs, summing to 43 s.", "r²SCAN relaxation, 2 runs (spin-polarised): 8 s (2 atoms, 5,200 k-points, 6 steps) and 10 s (4 atoms, 1,125 k-points, 7 steps) on 4 vCPUs (Intel Xeon).", "r²SCAN relaxation, 2 runs (spin-polarised, 6 steps): 11 s (4 atoms, 5,832 k-points) and 22 s (2 atoms, 12,393 k-points) on 16 vCPUs.", "r²SCAN0 single point, 4 runs (spin-polarised): from 6.2 min (2 atoms, 2,560 k-points) to 15 min (4 atoms, 1,280 k-points) on 16 vCPUs, summing to 37 min.", "r²SCAN0 relaxation, 4 runs (spin-polarised): from 5.2 min (4 atoms, 576 k-points, 4 steps) to 36 min (4 atoms, 1,280 k-points, 8 steps) on 16 vCPUs, summing to 81 min.", "Together these used 32 vCPU-hours."]}}